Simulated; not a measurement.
{"material": "amorphous Sb₃₅Ge₁₇Se₄₈", "nominal_atomic_percent": {"Ge": 17.0, "Sb": 35.0, "Se": 48.0}, "how_its_cells_were_made": "A learned potential (a NEP) cooled 6 melts of about 100 atoms (starting temperature 1200 K) at 0.7 K/ps, under 0.3 GPa, and another, PET-MAD, annealed them. VASP, in r²SCAN+rVV10 without spin, then relaxed each glass's atoms and volume at 0 K. The melts were cooled under a load, which was chosen to bring six trial glasses near their measured densities. So fast a quench leaves more disorder than a real glass has, and the composition may really crystallise or unmix.", "cell": "Number 6 of 6. One cell's values scatter about the glass's.", "atoms_in_the_cell": {"Ge": 17, "Sb": 36, "Se": 49}, "structure": {"method": "A learned potential's quench, last relaxed in r²SCAN+rVV10 by our DFT code.", "cubic_cell_side_angstrom": 14.489, "positions_angstrom": {"Ge": [[0.17, 9.09, 1.57], [8.29, 9.36, 8.29], [7.49, 3.38, 13.25], [0.98, 7.79, 14.15], [11.27, 9.28, 6.12], [12.81, 9.26, 8.1], [9.18, 9.21, 13.98], [8.93, 3.76, 3.63], [5.66, 12.42, 3.67], [14.03, 0.95, 12.46], [10.78, 8.83, 2.46], [3.08, 12.17, 12.42], [8.66, 12.34, 1.87], [13.49, 7.44, 9.72], [2.86, 0.0, 3.03], [11.27, 4.75, 8.74], [9.75, 10.42, 9.98]], "Sb": [[1.8, 1.44, 0.97], [3.1, 6.61, 9.43], [3.37, 6.57, 14.12], [9.8, 0.58, 13.25], [8.11, 6.22, 10.7], [9.01, 6.05, 1.28], [8.63, 4.52, 8.48], [4.22, 8.95, 3.71], [8.01, 0.41, 2.52], [4.35, 5.1, 4.1], [11.62, 0.99, 1.17], [9.06, 2.0, 9.89], [3.67, 11.4, 5.15], [3.86, 3.16, 8.12], [9.25, 11.95, 13.81], [12.11, 1.01, 7.14], [12.59, 4.34, 5.21], [1.86, 1.59, 5.18], [1.83, 11.19, 1.04], [10.85, 11.53, 3.01], [12.17, 11.57, 13.65], [2.28, 9.34, 10.12], [11.93, 2.33, 9.67], [2.59, 14.36, 10.03], [6.51, 2.24, 5.63], [12.97, 12.91, 1.55], [6.13, 10.01, 11.94], [6.04, 13.94, 11.84], [0.62, 4.89, 2.81], [10.69, 11.93, 5.82], [14.44, 4.72, 12.17], [13.87, 13.23, 7.78], [1.08, 7.48, 6.27], [5.84, 4.67, 11.58], [7.18, 13.28, 8.57], [14.36, 1.99, 3.01]], "Se": [[3.65, 0.28, 12.5], [10.25, 8.97, 11.75], [7.01, 4.4, 0.85], [7.3, 11.15, 7.02], [1.74, 8.27, 3.8], [3.69, 9.07, 12.4], [9.34, 7.93, 6.73], [2.59, 4.85, 12.34], [0.69, 5.85, 8.83], [1.76, 12.23, 3.5], [5.96, 12.05, 13.66], [10.8, 4.31, 2.06], [1.94, 4.77, 5.15], [13.53, 2.86, 13.76], [9.81, 3.38, 12.72], [0.65, 14.02, 14.06], [3.95, 9.74, 1.26], [7.16, 13.95, 4.85], [0.56, 9.85, 7.55], [8.87, 0.55, 7.59], [8.72, 12.48, 10.58], [10.41, 0.7, 3.44], [5.66, 2.65, 9.93], [6.62, 7.93, 9.28], [12.06, 14.23, 11.86], [12.34, 6.12, 7.08], [0.16, 8.62, 11.54], [13.85, 6.05, 14.32], [13.19, 12.4, 5.41], [12.38, 9.2, 0.51], [6.92, 8.35, 13.79], [4.53, 12.07, 10.26], [14.09, 2.72, 6.76], [8.11, 6.2, 3.68], [7.16, 10.75, 2.89], [12.41, 8.27, 4.29], [4.8, 13.67, 1.86], [4.96, 2.65, 3.53], [4.74, 0.92, 7.03], [11.94, 11.19, 9.27], [5.47, 4.64, 6.67], [0.75, 1.76, 10.58], [6.88, 1.16, 13.93], [3.54, 7.69, 7.02], [1.66, 13.97, 6.85], [10.33, 3.38, 5.75], [2.93, 4.66, 1.61], [11.78, 6.13, 10.69], [1.02, 12.5, 10.85]]}}, "density": {"method": "The volume that VASP's r²SCAN+rVV10 gave after the learned potential's quench.", "known_error": "It was about 4% under the measured density in 32 chalcogenide glasses and films.", "g_per_cm3": 5.18}, "thermal_conductivity": {"method": "Calculated by the harmonic theory of Allen and Feldman, in r²SCAN+rVV10 without spin, by our plane-wave PAW DFT code. That relaxed the cell's atoms again at its volume, to 0.003 eV/Å, and found its force constants by perturbation theory, at 300 eV and Γ. They were interpolated to 4×4×4 wavevectors, with the long-ranged forces of the Born charges. A mode's diffusivity sums its couplings to the others by the heat flux, and we gave that sum's delta function a Gaussian's standard deviation of 0.35 meV, which is four spacings of the lower half of the modes. The modes have Bose–Einstein statistics, and the structure is frozen at every temperature. Anharmonicity, the long free paths of sound waves, any electrons' heat and a film's interfaces are left out.", "known_error": "It usually reads low, and it failed its check on changes. For about 35 chalcogenide glasses and films at room temperature, it gave a median of about 0.75 of the measured value, and 0.6 to 1.15 for eight in ten. Most bulk selenides read about 0.7, as did Ge₂Sb₂Te₅, the best-measured film, while one laboratory's films and two Te-rich glasses mostly read high. It followed the changes among bulk Ge–Ga–Se glasses, but among like tellurides it did worse than assuming none. Other temperatures are unchecked, and many such glasses soften or crystallise below 600 K.", "at_300_k_w_per_m_k": 0.149, "along_x_y_and_z_at_300_k_w_per_m_k": [0.147, 0.15, 0.148], "by_temperature_w_per_m_k": {"100 K": 0.135, "150 K": 0.143, "200 K": 0.146, "250 K": 0.148, "300 K": 0.149, "400 K": 0.15, "500 K": 0.15, "600 K": 0.15}}, "dielectric_response": {"method": "Perturbation theory in r²SCAN+rVV10 by our DFT code, on one shifted k-point, with the ions' part from the harmonic modes at Γ. One soft mode can dominate that part in a cell.", "known_error": "These weren't checked against measurements, and defect levels in a quenched cell's gap can inflate them. In 99 chalcogenide cells the electronic constant was a median 6% above that of a method in VASP, and the static one 9%. In this cell, the program warned that the k-points may be too few for this response.", "electronic_dielectric_constant": 13.1, "static_dielectric_constant": 29.9, "mean_born_charges_e": {"Ge": 1.9, "Sb": 2.04, "Se": -2.16}}, "run_times": ["r²SCAN+rVV10 relaxation, perturbation theory with a field and Allen–Feldman sums in our DFT code (102 atoms): 1,103 s on 16 vCPUs (AMD EPYC)."]}